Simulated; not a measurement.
{"formula": "SrAs", "space_group": "P-62m", "property": "orbital make-up of the electronic states", "method": {"name": "r²SCAN+rVV10, with Löwdin's projections of the states", "program": "our DFT code", "known_error": "In our tests on 61 crystals, our DFT code and VASP agreed within 0.05 eV on a centre and 1 point on a share nine times in ten, but another choice of orbitals often changes a share by 10 to 60% of itself, and typically moves a centre by 0.1 eV, or by 0.3 for an early metal's d and 0.7 for a metal's p."}, "notes": ["Our DFT code projects the states on free atoms' orbitals, made orthogonal by Löwdin's method, and our own script averages over energy, so counts and shares are approximate.", "A shell's centre is the mean energy of the middle 80% of its filled states, over all its element's atoms, and its marks are the means around their 10% and 90% points. Its count includes its share of the bonds, so a formally empty shell has one too.", "Energies are from the valence-band top, and states are counted down to −17 eV. A shell may have gaps between its marks, so its centre is a mean and needn't be a level. Weight in a distant band can pull a mark far out, and the centre too.", "The shares of the highest filled and the lowest empty state are means over any states that are degenerate with them. Those within 0.3 eV can differ, since a flatter band nearby can outweigh that state.", "The rest of the states lies in shells that aren't named, such as most elements' outer s, or in no orbital, as between the atoms. Most metals' empty p shells aren't projected on, so their neighbours' counts and shares take in part of that weight.", "The empty d shell of Sr is projected on for the shares, and not for the counts.", "The d shell of Sr is wide enough to take in part of the neighbours' states, so its weight in the filled states can be too high."], "caution": "The crystal's structure or ground state is in some doubt; see the notes after the results.", "structure": {"cell": {"a": 8.27, "c": 6.186}, "sites": [["Sr", "3f", 0.3117, 0, 0], ["Sr", "3g", 0.6461, 0, 0.5], ["As", "2e", 0, 0, 0.2979], ["As", "4h", "1/3", "2/3", 0.2076]], "relaxed_in": "r²SCAN+rVV10", "starting_structure": "a calculated one from the Materials Project"}, "values": {"filled_shells": {"As 4s": {"electrons_per_atom": 1.7, "centre_eV": -10.03, "lower_mark_eV": -11.4, "upper_mark_eV": -8.1}, "As 4p": {"electrons_per_atom": 4.4, "centre_eV": -1.92, "lower_mark_eV": -3.6, "upper_mark_eV": -0.7}}, "shares_within_0.3_eV_of_the_valence_band_top_percent": {"As 4p": 77, "Sr 4d": 21, "the rest": 1}, "shares_within_0.3_eV_of_the_conduction_band_bottom_percent": {"As 4p": 47, "Sr 4d": 31, "As 4s": 15, "the rest": 6}, "shares_of_the_highest_filled_state_percent": {"As 4p": 81, "Sr 4d": 18, "the rest": 1}, "shares_of_the_lowest_empty_state_percent": {"As 4p": 42, "Sr 4d": 32, "As 4s": 18, "the rest": 8}}, "ground_state": {"method": "r²SCAN+rVV10", "program": "our DFT code", "energy_above_hull_meV_per_atom": 0, "magnetic_order": "none"}, "notes_on_the_results": {"notes": ["The remaining notes are on the crystal's structure and ground state.", "In r²SCAN+rVV10, a gap as narrow as this crystal's is often half the real one, or less."]}, "run_times": {"this_property": ["Our DFT code, r²SCAN+rVV10 single point with density of states, 2 runs (12 atoms, 80 k-points, 576-point k-mesh for the density of states): 19 to 25 s each on 16 vCPUs (AMD EPYC).", "Of these, the runs added for the analysis of the shells used 5.1 vCPU-minutes.", "Of these, the runs added for the analysis of the band edges used 6.7 vCPU-minutes."]}}